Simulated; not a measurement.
{"formula": "La2Bi0.267Te0.733O2", "space_group": "I4/mmm", "property": "random alloy", "of": {"alloy": "La2Bi1-xTexO2", "x": 0.733}, "method": {"name": "r²SCAN on a special quasirandom cell of 75 atoms, at 0 K and without the entropy of mixing; the gap is HSE06's without spin–orbit coupling, from that cell's highest filled level to its lowest empty one", "program": "The DFT code, and icet 4.0 for the arrangement"}, "notes": ["The gap is that of one small arrangement, whose outermost levels may lie on a few atoms, so it can differ in a larger cell.", "Bi and Te differ by an odd number of valence electrons. The cell has no spin and no defect to compensate that, where a real alloy may trap or compensate its carriers.", "In our tests two codes' mixing energies differed by up to 1.3 meV per atom, which here would be 0.03 eV in the interaction parameter.", "Neither end member was found to have moments, and the cell was calculated without spin.", "Spin–orbit coupling is left out, which may narrow the gap.", "The cell holds only 4 Bi atoms, so it is a rough stand-in for a random alloy.", "Our list of phases has no other structure of this formula, so none was compared."], "values": {"band_gap_eV": 0.87, "mixing_energy_meV_per_atom": 14.4, "interaction_parameter_eV_per_shared_site": 0.367, "formation_energy_eV_per_atom": -3.188, "density_g_per_cm3": 6.64, "volume_Å3_per_atom": 22.97, "volume_above_vegards_law_percent": 0.8}, "structure": {"cell": {"a": 4.13, "c": 13.467}, "sites": [["La", "4e", 0, 0, 0.3386], [{"Bi": 0.267, "Te": 0.733}, "2a", 0, 0, 0], ["O", "4d", 0, 0.5, 0.25]], "relaxed_in": "r²SCAN", "starting_structure": "one between the relaxed La2BiO2 and La2O2Te, both begun in the structure of La2BiO2, which is a calculated one from the Materials Project"}, "ground_state": {"method": "r²SCAN", "program": "dft", "energy_above_hull_meV_per_atom": 14}, "notes_on_the_results": {"notes": ["By a learned potential, La2BiO2 would distort in this structure and gain 7 meV per atom. Its energy and volume leave that out, while the alloy's cell was free to distort, so the mixing energy may be too low, and the departure from Vegard's law may be the distortion's.", "The structure is the supercell's average, in La2BiO2's symmetry, and the atoms lie up to 0.57 Å from its sites. A learned potential took the relaxation's first steps, and DFT finished it.", "The formation energy is relative to double hcp La, rhombohedral Bi, trigonal Te and O₂ molecules."], "on_the_method": {"known_error": "In our tests on 27 semiconductors to which it gave under 1 eV, HSE06 missed the measured gap by 0.2 eV on average."}}, "run_times": {"this_property": ["r²SCAN single point, 7 runs (5 atoms): from 4 s (288 k-points, light settings) to 11 s (288 k-points, spin-polarised, light settings) on 4 vCPUs (AMD EPYC), summing to 50 s.", "r²SCAN single point (75 atoms, 4×4×4 k-mesh): 23 min on 16 vCPUs (AMD EPYC).", "r²SCAN relaxation, 3 runs: from 21 s (5 atoms, 400 k-points, spin-polarised, 5 steps) to 31 min (75 atoms, 3×3×3 k-mesh, 7 steps) on 16 vCPUs, summing to 32 min.", "r²SCAN relaxation (5 atoms, 100 k-points, 6 steps): 10 s on 4 vCPUs (AMD EPYC).", "r²SCAN single point with band energies, 4 runs (5 atoms): from 2 s (100 k-points, bands at 10 k-points) to 9 s (400 k-points, bands at 172 k-points) on 4 vCPUs, summing to 19 s.", "r²SCAN single point with band energies, 2 runs (75 atoms, 3×3×3 k-mesh): 15 min (bands at 36 k-points) and 31 min (bands at 69 k-points) on 16 vCPUs (AMD EPYC).", "r²SCAN single point with density of states (5 atoms, 147 k-points, 1,176-point k-mesh for the density of states): 9 s on 4 vCPUs (Intel Xeon 6975P-C).", "r²SCAN+SOC single point with density of states (5 atoms, 147 k-points, 1,176-point k-mesh for the density of states): 61 s on 4 vCPUs (Intel Xeon 6975P-C).", "The learned potential PET-MAD, first guess at the structure, which DFT may not use (5 atoms): 11 s on 4 vCPUs (Intel Xeon).", "The learned potential PET-MAD, relaxations of the shaken end members, with the choice of their supercell (75 atoms): 81 s on 4 vCPUs (Intel Xeon).", "icet and the learned potential PET-MAD, search for a special quasirandom structure, and its relaxation to start DFT from (75 atoms): 38 s on 4 vCPUs (Intel Xeon).", "HSE06 single point with band energies (75 atoms, 4 k-points, bands at 3 k-points): 55 min on 32 vCPUs (AMD EPYC).", "Together these used 57 vCPU-hours.", "Of these, the runs added for a random alloy's supercell (methods run: r²SCAN, a learned potential, HSE06) used 57 vCPU-hours.", "A calculation may also rest on runs that weren't added for it.", "Its runs, timed or not, include those on its pure end members."]}}